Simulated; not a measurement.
{"material": "monolayer Sb₂Te₃ on HfN(100)", "family": "contacts to monolayer semiconductors", "design": {"channel": "Sb2Te3", "contact": "HfN", "face": null}, "method": "r²SCAN+rVV10 with PAW at 420 eV and 0.1 eV of Gaussian smearing relaxes one sheet on a slab at least 6.5 Å thick, from a structure that the learned potential PET-MAD has chosen and relaxed. A metal's values are the mean of two thicknesses. The free sheet's band edges are HSE06's, with spin–orbit shifts from r²SCAN in VASP.", "check_against_measurements": {"summary": "Against published spectra of 18 monolayers on clean conductors (such as those of Bruix et al.), hole barriers were 0.20 eV off (root mean square, and 0.64 at worst), and the change from one channel to another 0.13 eV off, while three monolayer transistors' electron barriers (Xing et al. and Liu et al.) were 0.16 to 0.63 eV under the calculated ones. The change from one contact to another is much less sure: in those spectra it was 0.23 eV off, no better than predicting no change (0.20), and in devices, mostly of thicker flakes that were calculated as one sheet, it was 0.34 eV off against 0.42, a gain that rests on one laboratory's series, with only 5 of 14 large calculated changes measured at half their size or more. One more measured contact gave no result, as its relaxation didn't settle. A later comparison, with one spectrum each of MoSSe, WSSe, PtTe₂, phosphorene, arsenene and PbI₂ (such as that of Sakano et al.), was worse: their hole barriers were 0.38 eV off (0.73 for phosphorene), and a change of channel 0.41 eV, against 0.73 for predicting none. Beyond those, only the dichalcogenides of Mo and W, PtSe₂, InSe and GaSe were compared. The other properties, the metallic compounds and most of the other contacts weren't.", "properties": {"electron barrier": {"bar": "missed, with an error of 0.23 eV in a change of contact in spectra, against 0.20 for predicting no change, though it met the bar in devices and, over all the spectra, for a change of channel", "least_change_taken_as_resolved": "0.45 eV"}, "hole barrier": {"bar": "missed, with an error of 0.23 eV in a change of contact in spectra, against 0.20 for predicting no change, though it met the bar in devices and, over all the spectra, for a change of channel", "least_change_taken_as_resolved": "0.45 eV"}}, "failed": {"a barrier's change between two contacts, against spectra": "an error in a change of 0.23 eV, against a bar of 0.40 and 0.20 for predicting no change, though it beat that against devices"}}, "no_result": "The atoms were still rearranging after 28 steps of relaxation.", "run_times": ["starting structure from the learned potential PET-MAD, 2 runs (157 to 185 atoms): 78 to 91 s each on 16 vCPUs (Intel Xeon).", "r²SCAN+rVV10 relaxation in our DFT code, 5 runs (157 to 185 atoms): 3,804 to 5,706 s each on 60 vCPUs (AMD EPYC).", "r²SCAN+rVV10 single point in our DFT code (157 atoms): 2,713 s on 60 vCPUs (AMD EPYC).", "r²SCAN+rVV10 single points on the whole and its two parts in our DFT code (157 atoms): 1,102 s on 60 vCPUs (AMD EPYC)."]}